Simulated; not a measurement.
{"formula": "K8AuI4Br3", "space_group": "R-3m", "property": "orbital make-up of the electronic states", "method": {"name": "r²SCAN+rVV10, with Löwdin's projections of the states", "program": "our DFT code", "known_error": "In our tests on 61 crystals, our DFT code and VASP agreed within 0.05 eV on a centre and 1 point on a share nine times in ten, but another choice of orbitals often changes a share by 10 to 60% of itself, and typically moves a centre by 0.1 eV, or by 0.3 for an early metal's d and 0.7 for a metal's p."}, "notes": ["Our DFT code projects the states on free atoms' orbitals, made orthogonal by Löwdin's method, and our own script averages over energy, so counts and shares are approximate.", "A shell's centre is the mean energy of the middle 80% of its filled states, over all its element's atoms, and its marks are the means around their 10% and 90% points. Its count includes its share of the bonds, so a formally empty shell has one too.", "Energies are from the valence-band top, and states are counted down to −12 eV, or −17 for K 3p, I 5p and Br 4p. A shell may have gaps between its marks, so its centre is a mean and needn't be a level. Weight in a distant band can pull a mark far out, and the centre too.", "The shares of the highest filled and the lowest empty state are means over any states that are degenerate with them. Those within 0.3 eV can differ, since a flatter band nearby can outweigh that state.", "These states are calculated without spin–orbit coupling, which would split Au 5d, Br 4p and I 5p.", "The remaining notes are on the crystal's structure and ground state.", "In our tests on compounds of Rh, Ir, Pd, Pt or Au with oxygen or a halogen, the gap in r²SCAN+rVV10 was typically 30 to 50% narrower than HSE06's, which may itself be too wide.", "With spin–orbit coupling a gap in r²SCAN+rVV10 is usually too narrow, so it needn't be nearer the real one than the gap without."], "caution": "Some of these results are doubtful; see the notes after them.", "structure": {"cell": {"a": 9.595, "c": 23.442}, "sites": [["K", "6c", 0, 0, 0.2561], ["K", "18h", 0.1656, 0.8344, 0.589], ["Au", "3a", 0, 0, 0], ["I", "3b", 0, 0, 0.5], ["I", "9d", 0.5, 0, 0.5], ["Br", "9e", 0.5, 0, 0]], "relaxed_in": "r²SCAN+rVV10", "starting_structure": "a calculated one from the Alexandria database"}, "values": {"filled_shells": {"K 3p": {"electrons_per_atom": 6.0, "centre_eV": -12.42, "lower_mark_eV": -12.5, "upper_mark_eV": -12.3}, "Au 5d": {"electrons_per_atom": 10.0, "centre_eV": -0.98, "lower_mark_eV": -1.1, "upper_mark_eV": -0.8}, "I 5p": {"electrons_per_atom": 5.7, "centre_eV": -0.77, "lower_mark_eV": -1.4, "upper_mark_eV": -0.4}, "Br 4p": {"electrons_per_atom": 5.8, "centre_eV": -1.44, "lower_mark_eV": -1.7, "upper_mark_eV": -1.0}}, "shares_within_0.3_eV_of_the_valence_band_top_percent": {"I 5p": 42, "Br 4p": 2, "Au 5d": 1, "the rest": 55}, "shares_within_0.3_eV_of_the_conduction_band_bottom_percent": {"I 5p": 2, "Br 4p": 1, "the rest": 96}, "shares_of_the_highest_filled_state_percent": {"I 5p": 26, "Au 5d": 2, "the rest": 73}, "shares_of_the_lowest_empty_state_percent": {"I 5p": 2, "Br 4p": 1, "the rest": 97}}, "ground_state": {"method": "r²SCAN+rVV10", "program": "our DFT code", "energy_above_hull_meV_per_atom": 24, "magnetic_order": "none"}, "notes_on_the_results": {"notes": ["The highest energy at which K 3p holds most of the states is −12.26 eV, and the next band begins 1.35 eV above that.", "The rest of the states lies in shells that aren't named, such as most elements' outer s, or in no orbital, as between the atoms. At the valence-band top and conduction-band bottom it is so large that the named shells are a poor description. Most metals' empty p shells aren't projected on, so their neighbours' counts and shares take in part of that weight."]}, "run_times": {"this_property": ["Our DFT code, r²SCAN+rVV10 single point with density of states (16 atoms, 4×4×4 k-mesh, 7×7×7 k-mesh for the density of states): 37 s on 16 vCPUs (Intel Xeon)."]}}